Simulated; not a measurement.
{"title": "SH* → S* + H*, at two bonded surface atoms (Ga–SH and As–H) on GaAs(110)", "sort": "decomposition of an adsorbed fragment", "process": "epitaxy on GaAs from the vapour, or its doping, pretreatment or contamination", "equation": "SH* → S* + H*", "surface": "GaAs(110): unreconstructed, and the face of cleavage rather than the usual one of growth. It is clean but for the reacting site. The site is two bonded surface atoms (Ga and As), of which the first bears SH and the second H. In the equation, * marks a group on the surface.", "series": [{"series": "decomposition of an adsorbed fragment, as the reaction changes (crystal: GaAs; face: (110); cover of the other sites: none; site: two bonded surface atoms; other atom's group: H)", "what_changes": "the reaction", "here": "SH* → S* + H*, at two bonded surface atoms (Ga–SH and As–H)"}, {"series": "decomposition of an adsorbed fragment, as the crystal changes (reaction: SH* → S* + H*; face: (110); cover of the other sites: none; site: two bonded surface atoms; other atom's group: H)", "what_changes": "the crystal", "here": "GaAs, at two bonded surface atoms (Ga–SH and As–H)"}], "method": {"slab": "The slab has 5 atomic layers, and was built at the bulk's r²SCAN+rVV10 lattice constants. Its lowest layer is held, as is the underside's ending of H. The top's reconstruction and cover were chosen, and weren't tested against others. For this record DFT relaxed all but the 24 held atoms of the slab's 75 (Ga₃₀As₃₀H₁₄S), in a periodic cell of 11.98 by 11.30 Å at 90° (1.35 nm²) that is 25 Å high.", "dft": "Plane-wave PAW DFT in our DFT code, with a cutoff of 510 eV (around which the plane waves fade out), a 2×2 mesh of k-points shifted from Γ by 0.5 and 0.5 of a step, Gaussian smearing of 0.02 eV and a dipole correction. Structures were converged on r²SCAN+rVV10's own forces, to 0.03 eV/Å unless a doubt says otherwise, by our optimiser, in which a learned potential only chooses the next point. Each energy is then a single point with a search for lower electronic states, magnetic ones included. The values in HSE06-D3(BJ), rev-vdW-DF2, RPBE and ωB97M-V are such single points on r²SCAN+rVV10's structures, and not those methods' own minima or saddles. RPBE has no dispersion term, so can put a state that dispersion binds, as it does a large adsorbed molecule, far too high.", "search": "Paths were searched with the potential PET-MAD (PET-MAD-S 1.6, learned from r²SCAN without spin), with D3(BJ) added. From 21 choices of reacting atoms it relaxed 102 poses with the bonds half made, tried to climb from 16 of them to saddles, and drove the bonds from 10 other starts, and found 18 paths, repeats included. The choices were of these sorts: the group's H moves to a surface As atom that is bonded to its site, and its S atom bonds to a surface As atom that is bonded to its site; the group's H moves to a surface As atom that is bonded to its site, and its S atom bonds to a surface As atom that is three or more bonds from its site; the group's H moves to a surface As atom that is bonded to its site, and its S atom bonds to a surface Ga atom that is two bonds from its site; the group's H moves to a surface As atom that is three or more bonds from its site, and its S atom bonds to a surface As atom that is bonded to its site; the group's H moves to a surface As atom that is three or more bonds from its site, and its S atom bonds to a surface As atom that is three or more bonds from its site; the group's H moves to a surface As atom that is three or more bonds from its site, and its S atom bonds to a surface Ga atom that is two bonds from its site; the group's H moves to a surface Ga atom that is two bonds from its site, and its S atom bonds to a surface As atom that is bonded to its site; the group's H moves to a surface Ga atom that is two bonds from its site, and its S atom bonds to a surface As atom that is three or more bonds from its site. 5 of the lowest paths were then tried in DFT. The record gives one that runs downhill from the gas if there is one, and otherwise the lowest, preferring those without side reactions. Each saddle has a negative curvature in DFT, and was followed down on both sides. A lower path, or another reaction altogether, may exist.", "zero_point_terms": "They are harmonic, from the vibrations of 11 atoms at and around the reacting bonds, with all the others held. Each is for r²SCAN+rVV10's own states, and needn't suit a method whose value is between others.", "warnings": "The optimiser's points go through the program's interface for dynamics, which can warn of a trajectory's energy whenever the search jumps to an unrelated structure. A real change of electronic state at a given structure shows against its single point, and is then listed as a doubt."}, "known_errors": ["This sort of step missed our check against measurements. Against a barrier that we estimated from the measured lifetime of SiH₃ on Si(001) and an assumed prefactor, with zero-point terms added and the lowest of our mechanisms, r²SCAN+rVV10 was 0.34 eV too low (36% of its size). On the same structures the error was 0.34 eV (37%) in HSE06-D3(BJ), 0.53 eV (56%) in rev-vdW-DF2, 0.40 eV (43%) in RPBE.", "In 94 random steps of this kind, a second search with two to four times the tries found a path more than 0.1 eV lower, or one with no barrier, in 6, where barriers averaged 1.0 eV. Six slower ones hadn't ended, and neither search can find a mechanism that wasn't among its routes.", "On our structures, mostly of non-metals, VASP's single points repeated 133 of r²SCAN+rVV10's barriers to 0.008 eV on average (1% of their mean size), and 159 reaction energies to 0.012 eV (1%). A finer k-mesh moved such values by under 0.01 eV on average (under 1%), and by 0.17 eV at most.", "Energies are electronic ones, extrapolated to no smearing, with no zero-point, thermal or entropy terms and no spin–orbit coupling. They hold for this slab and coverage, and the slab's size wasn't varied for this case."], "reacting_bonds": {"site_and_mechanism": "the group's H moves to a surface As atom that is bonded to its site", "bonds_to_form": ["H75–As3"], "bonds_to_break": ["S74–H75"]}, "outcome": "One saddle was found on the path.", "values": [{"quantity": "barrier", "definition": "The energy of the saddle less that of the surface before the step.", "eV": {"r²SCAN+rVV10": 1.92, "HSE06-D3(BJ)": 2.01, "rev-vdW-DF2": 1.83, "RPBE": 1.87, "ωB97M-V": 2.26}, "agreement": "The slab's 4 methods with dispersion span 0.43 eV, or 22% of r²SCAN+rVV10's value.", "zero_point_term_to_add_eV": {"r²SCAN+rVV10": -0.07}}, {"quantity": "reverse barrier", "definition": "The energy of the saddle less that of the path's end.", "eV": {"r²SCAN+rVV10": 0.67, "HSE06-D3(BJ)": 0.71, "rev-vdW-DF2": 0.67, "RPBE": 0.67}, "agreement": "The slab's 3 methods with dispersion span 0.04 eV, or 6% of r²SCAN+rVV10's value.", "zero_point_term_to_add_eV": {"r²SCAN+rVV10": -0.06}}, {"quantity": "reaction energy", "definition": "The energy of the path's end less that of the surface before the step. It's negative where the step releases energy. The product is the minimum in which this path ends, and may not be the lowest.", "eV": {"r²SCAN+rVV10": 1.25, "HSE06-D3(BJ)": 1.3, "rev-vdW-DF2": 1.15, "RPBE": 1.2}, "agreement": "The slab's 3 methods with dispersion agree on the sign, and span 0.15 eV, or 12% of r²SCAN+rVV10's value. RPBE, without dispersion, has the same sign as r²SCAN+rVV10.", "zero_point_term_to_add_eV": {"r²SCAN+rVV10": -0.01}}, {"quantity": "reaction energy to the lowest product found", "definition": "The same equation's energy, to the lowest product of a separate search over sites and conformers, which was built by rule and relaxed by DFT. No path to that product was calculated. This case's series take this value. Its route or site, before it relaxed: with the group's S atom in the trough, on three atoms of the surface. In it Ga5 is bonded to S74, As17, As3 and As2; Ga6 is bonded to As3, As1 and As18; As9 is bonded to S74, Ga21, Ga12 and Ga11; Ga11 is bonded to H75, As8, As23 and As9; S74 is bonded to As9 and Ga5; H75 is bonded to Ga11.", "eV": {"r²SCAN+rVV10": 0.58, "HSE06-D3(BJ)": 0.6, "rev-vdW-DF2": 0.45, "RPBE": 0.55, "ωB97M-V": 0.65}, "agreement": "The slab's 4 methods with dispersion agree on the sign, and span 0.20 eV, or 34% of r²SCAN+rVV10's value. RPBE, without dispersion, has the same sign as r²SCAN+rVV10."}], "rate_constants": {"about": "log₁₀ of rates in s⁻¹ over one saddle at one site, by harmonic transition-state theory. Each takes its method's energies, and r²SCAN+rVV10's quantum vibrations of the atoms that the zero-point terms cover, with those under 50 cm⁻¹ raised to that. The spread is that of the methods with dispersion. It isn't the whole error, since tunnelling, other paths, anharmonic motion and the other atoms' entropy are left out. None is given where a barrier is too low for the theory, or from a molecule that the method binds by under 3kT. They haven't been checked against measurements, and aren't rates of growth or etching.", "tables": [{"of": "From the surface before the step over the saddle.", "rates": [{"celsius": 400, "log10_per_second": {"r²SCAN+rVV10": -1.3, "HSE06-D3(BJ)": -2.0, "rev-vdW-DF2": -0.6, "RPBE": -0.9, "ωB97M-V": -3.9}, "spread_in_decades": 3.3}, {"celsius": 550, "log10_per_second": {"r²SCAN+rVV10": 1.3, "HSE06-D3(BJ)": 0.7, "rev-vdW-DF2": 1.8, "RPBE": 1.5, "ωB97M-V": -0.9}, "spread_in_decades": 2.7}, {"celsius": 700, "log10_per_second": {"r²SCAN+rVV10": 3.0, "HSE06-D3(BJ)": 2.5, "rev-vdW-DF2": 3.5, "RPBE": 3.3, "ωB97M-V": 1.2}, "spread_in_decades": 2.3}]}, {"of": "Backwards from the path's end over the saddle.", "rates": [{"celsius": 400, "log10_per_second": {"r²SCAN+rVV10": 8.0, "HSE06-D3(BJ)": 7.7, "rev-vdW-DF2": 8.0, "RPBE": 8.1}, "spread_in_decades": 0.3}, {"celsius": 550, "log10_per_second": {"r²SCAN+rVV10": 8.9, "HSE06-D3(BJ)": 8.6, "rev-vdW-DF2": 8.9, "RPBE": 8.9}, "spread_in_decades": 0.3}, {"celsius": 700, "log10_per_second": {"r²SCAN+rVV10": 9.5, "HSE06-D3(BJ)": 9.3, "rev-vdW-DF2": 9.5, "RPBE": 9.5}, "spread_in_decades": 0.2}]}]}, "states": {"about": "All of these are r²SCAN+rVV10's, unless a key names another method. An atom's number is its place in the cell, and a bonded neighbour is any atom within about 1.3 times the sum of the covalent radii, which at a saddle can be a mere contact. Energies count from the surface before the step, with any arriving gas far away. An imaginary wavenumber is from DFT's curvature along a direction that the optimiser's model gave, so its size is a lower limit. Stiff vibrations are the harmonic ones above 1300 cm⁻¹, of the atoms around the reacting bonds alone. A slab's gap and edges are those of the whole thin slab at its k-points, surface states and underside included, so they aren't the material's own. Those points omit Γ, so they can overstate even the slab's gap, and serve only to compare states. The dipole is the whole cell's, and is positive where its positive end is on top.", "in_order": [{"state": "the surface before the step", "is": "a minimum", "energy_eV": 0.0, "lengths_Å": {"H75–As3": 3.37, "S74–H75": 1.35}, "stiff_vibrations_per_cm": [2189, 2668], "bonded_neighbours_Å": {"As2": "H73 1.51, Ga4 2.43, Ga14 2.46, Ga5 2.55", "As3": "Ga6 2.40, Ga5 2.43, Ga15 2.45", "Ga5": "S74 2.24, As3 2.43, As17 2.46, As2 2.55", "S74": "H75 1.35, Ga5 2.24", "H75": "S74 1.35"}, "bader_charges_e": {"As2": -0.29, "As3": -0.64, "Ga5": 0.91, "S74": -0.44, "H75": -0.04}, "gap_eV": {"r²SCAN+rVV10": 1.79, "HSE06-D3(BJ)": 2.19}, "band_edges_from_the_vacuum_eV": {"r²SCAN+rVV10": {"highest_filled": -5.52, "lowest_empty": -3.73}, "HSE06-D3(BJ)": {"highest_filled": -5.72, "lowest_empty": -3.53}}, "dipole_e_Å": -0.16}, {"state": "the path's start", "is": "a minimum", "energy_eV": 0.0, "lengths_Å": {"H75–As3": 3.35, "S74–H75": 1.34}}, {"state": "the saddle", "is": "a saddle", "energy_eV": 1.92, "lengths_Å": {"H75–As3": 1.61, "S74–H75": 2.19}, "angles_deg": {"S74–H75–As3": 116}, "imaginary_wavenumber_per_cm": 768, "stiff_vibrations_per_cm": [1596, 2198], "bonded_neighbours_Å": {"As2": "H73 1.51, Ga4 2.41, Ga14 2.46, Ga5 2.56", "As3": "H75 1.61, Ga6 2.39, Ga15 2.45, Ga5 2.46", "Ga5": "S74 2.13, As17 2.44, As3 2.46, As2 2.56", "S74": "Ga5 2.13", "H75": "As3 1.61"}, "bader_charges_e": {"As2": -0.28, "As3": -0.47, "Ga5": 0.94, "S74": -0.8, "H75": -0.01}, "gap_eV": {"r²SCAN+rVV10": 1.28, "HSE06-D3(BJ)": 1.68}, "dipole_e_Å": -0.57}, {"state": "the path's end", "is": "a minimum", "energy_eV": 1.25, "lengths_Å": {"H75–As3": 1.51, "S74–H75": 4.4}, "stiff_vibrations_per_cm": [2184, 2188], "bonded_neighbours_Å": {"As2": "H73 1.51, Ga4 2.42, Ga14 2.47, Ga5 2.57", "As3": "H75 1.51, Ga6 2.42, Ga15 2.47, Ga5 2.56", "Ga5": "S74 2.08, As17 2.48, As3 2.56, As2 2.57", "S74": "Ga5 2.08", "H75": "As3 1.51"}, "bader_charges_e": {"As2": -0.28, "As3": -0.28, "Ga5": 0.96, "S74": -0.86, "H75": -0.2}, "gap_eV": {"r²SCAN+rVV10": 1.06, "HSE06-D3(BJ)": 1.5}, "dipole_e_Å": -0.52}]}, "structures": {"about": "Positions in Å of the reacting groups and the atoms that hold them, with the vacuum along +z. The slab is periodic in its plane, so two bonded atoms may be printed a cell apart. The minima and saddles are r²SCAN+rVV10's.", "the path's start": "As2 4.03 1.43 15.11; As3 8.00 1.12 15.52; Ga4 1.83 2.41 14.81; Ga5 6.20 2.75 15.32; Ga6 9.96 2.33 14.86; Ga14 4.00 -0.12 13.21; Ga15 7.98 -0.01 13.35; As17 6.00 4.13 13.30; H73 3.85 0.49 16.28; S74 5.96 3.98 17.18; H75 6.86 3.24 17.85", "the saddle": "As2 4.04 1.48 15.12; As3 7.93 1.38 15.18; Ga4 1.84 2.42 14.81; Ga5 6.09 2.99 15.40; Ga6 10.05 2.41 14.81; Ga14 4.00 -0.10 13.23; Ga15 8.02 -0.18 13.29; As17 5.97 4.21 13.29; H73 3.87 0.57 16.31; S74 6.57 3.23 17.46; H75 7.67 1.47 16.76", "the path's end": "As2 4.05 1.44 15.16; As3 7.93 1.44 15.15; Ga4 1.87 2.42 14.82; Ga5 6.00 3.07 15.55; Ga6 10.11 2.42 14.83; Ga14 4.01 -0.11 13.23; Ga15 7.97 -0.11 13.23; As17 5.99 4.12 13.30; H73 3.80 0.51 16.32; S74 6.03 4.24 17.26; H75 8.17 0.51 16.32"}, "run_times": ["relaxations with the learned potential PET-MAD and D3(BJ) (75 atoms): 59 s on 8 vCPUs (AMD EPYC).", "search for the step's paths with the learned potential PET-MAD and D3(BJ) (75 atoms): 1,247 s on 16 vCPUs (AMD EPYC).", "r²SCAN+rVV10 relaxation in our DFT code, with the learned potential PET-MAD choosing the steps, 5 runs (75 atoms): 72 to 263 s each on 16 vCPUs (AMD EPYC, AMD EPYC 9755, Intel Xeon).", "r²SCAN+rVV10 single point in our DFT code, with a search for lower electronic states, 10 runs (75 atoms): 119 to 241 s each on 16 vCPUs (AMD EPYC, AMD EPYC 9755, Intel Xeon, Intel Xeon 6975P-C).", "r²SCAN+rVV10 search for saddles and their ends in our DFT code, with the learned potential PET-MAD choosing the steps (75 atoms): 4,105 s on 16 vCPUs (AMD EPYC).", "rev-vdW-DF2 single point in our DFT code, with a search for lower electronic states, 3 runs (75 atoms): 120 to 164 s each on 16 vCPUs (AMD EPYC, AMD EPYC 9755, Intel Xeon).", "RPBE single point in our DFT code, with a search for lower electronic states, 3 runs (75 atoms): 127 to 295 s each on 16 vCPUs (AMD EPYC 9755, Intel Xeon).", "HSE06-D3(BJ) single point in our DFT code, with a search for lower electronic states, 2 runs (75 atoms): 21 to 26 s each on one H100.", "ωB97M-V single point in our DFT code, with a search for lower electronic states (75 atoms): 63 s on one H100.", "rev-vdW-DF2 single points on 3 structures in our DFT code, with a search for lower electronic states (75 atoms): 286 s on 16 vCPUs (AMD EPYC).", "RPBE single points on 3 structures in our DFT code, with a search for lower electronic states (75 atoms): 409 s on 16 vCPUs (Intel Xeon).", "HSE06-D3(BJ) single points on 3 structures in our DFT code, with a search for lower electronic states (75 atoms): 73 s on one H100.", "ωB97M-V single points on 3 structures in our DFT code, with a search for lower electronic states (75 atoms): 171 s on one H100.", "r²SCAN+rVV10 force constants by finite differences in our DFT code, 5 runs (75 atoms): 894 to 1,347 s each on 16 vCPUs (AMD EPYC, Intel Xeon, Intel Xeon 6975P-C).", "search for the lowest product with the learned potential PET-MAD and D3(BJ) (75 atoms): 229 s on 16 vCPUs (AMD EPYC).", "HSE06-D3(BJ) single point in our DFT code, with a search for lower electronic states (75 atoms): 1,494 s on 16 vCPUs (AMD EPYC 9755).", "ωB97M-V single point in our DFT code, with a search for lower electronic states (75 atoms): 5,666 s on 16 vCPUs (AMD EPYC 9755)."]}